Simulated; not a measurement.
{"formula": "Sr8Cr3RuO16", "space_group": "I422", "property": "relaxed structure and formation energy", "method": {"name": "r²SCAN+U (U = 1 eV on Cr)", "program": "dft", "known_error": "On oxides and halides with a U in our tests, it missed measured formation enthalpies by 0.03 eV per atom and volumes by 1% on average. Its competing phases and elements may have used any of our builds. Put on one zero, their energies agreed within 0.13 meV per atom in nine of ten, but about one magnetic run in fifty ended in another state."}, "notes": ["A learned potential took the relaxation's first steps, and DFT finished it. No distortion of lower symmetry was looked for, except any that an order of spins or orbitals brings, so the crystal may be unstable against one.", "The hull is built from a list of measured and predicted phases of these elements, in the same method. Most of those were relaxed by a learned potential and then loosely by DFT, which in a few left the potential's cell as it was.", "The energies of the metals with a U, and of O₂, F₂ and Cl₂, each have a shift that is fitted to measured formation enthalpies.", "A label such as Sr1 counts that element's sites, in the structure's order.", "The formation energy is relative to fcc Sr (ferromagnetic in r²SCAN, unlike the real metal; the moments lower that metal by about 8 meV per Sr atom), Cr's fitted energy, hcp Ru and O₂'s fitted energy.", "Our list of phases has no other structure of this formula, so none was compared.", "The calculation leaves out spin–orbit coupling, which is strong on Ru, and can change or remove the moments, and with them the order and any gap.", "r²SCAN+U can choose the wrong magnetic order, or give one to a crystal that really has none.", "With a U, an order of the d orbitals can distort a crystal far more than it really does."], "caution": "Some of these results are doubtful; see the notes after them.", "values": {"formation_energy_eV_per_atom": -2.74, "energy_above_hull_meV_per_atom": 0, "band_gap_eV": 0.59, "density_g_per_cm3": 5.45, "volume_Å3_per_atom": 13.21, "magnetic_order": "ferrimagnetic", "kind_of_order_is_decided_in_this_method": true, "net_moment_μB_per_formula_unit": 0.0, "dimensions_of_bonding": 3, "is_polar": false, "nearest_neighbours_Å": {"Cr–O": 1.88, "Ru–O": 1.92, "Sr–O": 2.46}, "neighbours": {"Sr1 and Sr2": "9 O at 2.46 to 2.72 Å", "Sr3": "9 O (1 at 2.49, 4 at 2.67 and 4 at 2.72 Å)", "Cr1": "6 O (4 at 1.93 and 2 at 2.02 Å) [CrO₆ octahedron]", "Cr2": "6 O (2 at 1.88, 2 at 1.93 and 2 at 1.96 Å) [CrO₆ octahedron]", "Ru": "6 O (4 at 1.92 and 2 at 2.01 Å) [RuO₆ octahedron]", "O1 and O3": "1 Cr at 1.93 to 2.02 Å and 5 Sr at 2.46 to 2.72 Å", "O2": "1 Ru at 2.01 Å and 5 Sr (1 at 2.50 and 4 at 2.72 Å)", "O4": "1 Ru at 1.92 Å, 1 Cr at 1.93 Å (Ru–O–Cr 180°) and 4 Sr at 2.67 Å", "O5": "2 Cr at 1.88 and 1.96 Å (180° apart) and 4 Sr (2 at 2.60 and 2 at 2.62 Å)"}, "shortest_distances_of_other_pairs_Å": {"Sr–Cr": 3.23, "Sr–Ru": 3.29, "Sr–Sr": 3.54, "Cr–Cr": 3.84, "Cr–Ru": 3.84}, "lowest_mixture_of_other_formulas": [{"formula": "Sr2CrO4", "space_group": "Pna2_1", "share_of_atoms": 0.5, "formation_energy_eV_per_atom": -2.801, "structure_is_from": "the Materials Project"}, {"formula": "Sr4CrRuO8", "space_group": "Cmmm", "share_of_atoms": 0.5, "formation_energy_eV_per_atom": -2.678, "structure_is_by_analogy": true}], "energy_above_that_mixture_meV_per_atom": -1}, "structure": {"cell": {"a": 5.433, "c": 25.07}, "sites": [["Sr", "4e", 0, 0, 0.1787], ["Sr", "4e", 0, 0, 0.3199], ["Sr", "8f", 0, 0.5, 0.0738], ["Cr", "2a", 0, 0, 0], ["Cr", "4d", 0, 0.5, 0.25], ["Ru", "2b", 0, 0, 0.5], ["O", "4e", 0, 0, 0.0807], ["O", "4e", 0, 0, 0.4197], ["O", "8f", 0, 0.5, 0.173], ["O", "8g", 0.2507, 0.2507, 0], ["O", "8j", 0.2444, 0.7444, 0.25]], "relaxed_in": "r²SCAN+U (U = 1 eV on Cr)", "before_relaxation": {"source": "a guess, made by putting other elements into another crystal's structure, and relaxing or resizing it with learned potentials", "space_group": "I4/mmm", "cell": {"a": 5.429, "c": 25.022}, "sites": [["Sr", "4e", 0, 0, 0.1784], ["Sr", "4e", 0, 0, 0.3204], ["Sr", "8g", 0, 0.5, 0.0745], ["Cr", "2a", 0, 0, 0], ["Cr", "4d", 0, 0.5, 0.25], ["Ru", "2b", 0, 0, 0.5], ["O", "4e", 0, 0, 0.0796], ["O", "4e", 0, 0, 0.42], ["O", "8f", 0.25, 0.25, 0.25], ["O", "8g", 0, 0.5, 0.1714], ["O", "8h", 0.2496, 0.2496, 0]]}}, "notes_on_the_results": {"notes": ["The crystal's structure is within 0.1 Å of space group I4/mmm.", "The crystal's relaxation began in space group I4/mmm with 28 atoms in the primitive cell, and didn't keep that symmetry.", "Through its 9 O, Sr1 shares faces with 5 Sr and 4 Cr, edges with 4 Sr, and corners with 8 Sr and 1 Cr. Through its 9 O, Sr2 shares faces with 5 Sr and 4 Cr, edges with 4 Sr, and corners with 8 Sr and 1 Ru. Through its 9 O, Sr3 shares faces with 5 Sr, 2 Cr and 2 Ru, edges with 4 Sr, and corners with 8 Sr and 1 Cr. Through its 6 O, Cr1 shares faces with 8 Sr, and corners with 2 Sr and 4 Ru. Through its 6 O, Cr2 shares faces with 8 Sr, and corners with 2 Sr and 4 Cr (Cr–O–Cr 180°). Through its 6 O, Ru shares faces with 8 Sr, and corners with 2 Sr and 4 Cr.", "Occupations of the d shells' natural orbitals, out of 1 for each spin, with U = 1 eV on Cr: Cr1, majority 0.94 × 3, 0.35, 0.29 and minority 0.27, 0.24, 0.14, 0.13 × 2; Cr2, majority 0.98 × 2, 0.43, 0.36, 0.34 and minority 0.34, 0.29, 0.23, 0.18, 0.17.", "The electrons with a U may settle in several states, and this is the lowest that a search found in this cell. The orbitals with a U have less symmetry than the starting structure, and the atoms were free to follow.", "Whether the band gap is direct is left open, since the calculated cell is nearly 4 copies of a smaller one, whose bands it folds together.", "The crystal has moments on Ru, which has no U, and in our tests on such compounds the gap in r²SCAN+U was typically a third of HSE06's."]}, "run_times": {"relaxation_and_ground_state": ["The learned potential PET-OMat, first guess at the structure, which DFT may not use (28 atoms): 11 s on 4 vCPUs (AMD EPYC).", "r²SCAN+U single point, 12 runs (28 atoms): from 29 s (64 k-points, light settings) to 2.4 min (25 k-points, spin-polarised) on 4 vCPUs, summing to 11 min.", "r²SCAN+U single point, 19 runs (spin-polarised, light settings): from 12 s (28 atoms, 64 k-points) to 38 s (56 atoms, 32 k-points) on 16 vCPUs (AMD EPYC), summing to 7.5 min.", "r²SCAN+U search for the lowest filling of the orbitals, 3 runs (28 atoms, 9 k-points, spin-polarised, light settings): 55 s to 18 min each on 4 vCPUs, summing to 26 min.", "r²SCAN+U relaxation, 8 runs (spin-polarised): from 28 s (28 atoms, 100 k-points, 3 steps) to 2.8 min (56 atoms, 32 k-points, 8 steps) on 16 vCPUs (AMD EPYC), summing to 9.1 min.", "r²SCAN+U single point with band energies, 2 runs (28 atoms, 100 k-points, spin-polarised): 60 s (bands at 57 k-points) and 71 s (bands at 79 k-points) on 16 vCPUs (AMD EPYC).", "Together these used 7.5 vCPU-hours."]}}